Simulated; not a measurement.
{"formula": "CrN", "space_group": "P6_3/mmc", "property": "surface energy and work function", "of": {"face": "(1 0 -1 0)", "termination": "N, with 2 Cr at 0.75 Å beneath it as cut"}, "method": {"name": "r²SCAN on a slab", "program": "dft", "known_error": "In our r²SCAN tests on four faces of Fe and Ni, work functions were 0.25 to 1.0 eV too low, and Fe's mean surface energy matched measurement; other magnets' are untested."}, "notes": ["The slab was started in the crystal's magnetic order, and no other was tried at the face.", "The surface stress is rough: in our test on one face of a metal, it went from 0.8 to 1.9 N/m with the mesh and the thickness.", "The moments are sizes, for each element's outermost atoms, however deep those lie. Each is within a sphere whose radius is about 0.4 of its atom's shortest bond, so a change in that bond at the face changes the value by that alone.", "The cut breaks 27.1 Cr–Cr (2.78 Å) and 27.1 Cr–N (2.06 Å) bonds per nm², for the two new faces together.", "The slab is bare and stoichiometric. A learned potential (PET-OMat) chose its cut and starting positions, from which r²SCAN relaxed it. A reconstruction may have been missed, and no other thickness was tried.", "The remaining notes are on the crystal's structure and ground state.", "r²SCAN can give a metal moments that are too large, or that the real one lacks, and can choose the wrong order."], "caution": "Some of these results are doubtful; see the notes after them.", "structure": {"cell": {"a": 2.819, "c": 10.211}, "sites": [["Cr", "2a", 0, 0, 0], ["Cr", "2b", 0, 0, 0.25], ["N", "4f", "1/3", "2/3", 0.1231]], "relaxed_in": "r²SCAN", "starting_structure": "a guess, made by putting other elements into another crystal's structure, and relaxing or resizing it with learned potentials", "slab": {"atoms": 48, "thickness_A": 14.3, "surface_cell": {"a": 2.89, "b": 10.21, "gamma": 90.0}}}, "values": {"surface_energy_J_per_m2": 2.11, "work_function_eV": 4.57, "tensile_surface_stress_averaged_over_directions_N_per_m": 0.9, "outer_atoms_move_out_from_slab_middle_A": {"N": -0.14}, "moment_within_spheres_of_topmost_atoms_μB": {"Cr": {"least": 1.51, "greatest": 2.41}}, "their_moment_within_spheres_in_the_crystal_μB": {"Cr": 2.08}}, "ground_state": {"method": "r²SCAN", "program": "dft", "energy_above_hull_meV_per_atom": 223, "magnetic_order": "antiferromagnetic"}, "notes_on_the_results": {"notes": ["The final run leaves forces of up to 0.24 eV/Å, so the slab isn't fully relaxed.", "The remaining notes are on the crystal's structure and ground state.", "The crystal lies 223 meV per atom above another structure of this formula, a measured one (COD 9016422) in space group Fm-3m.", "In its magnetic order, a distortion strains the crystal by up to 2.6% and shifts atoms by up to 0.04 Å, which is averaged out in the structure that is given.", "The ground state's bands, in r²SCAN, touch or overlap only slightly, and that functional can close a real gap."]}, "run_times": {"this_property": ["The learned potential PET-OMat, first guess at the structure, which DFT may not use (16 atoms): 11 s on 4 vCPUs (AMD EPYC).", "The learned potential PET-OMat, screening and relaxations of candidate slabs, 5 runs: from 52 s (at most 96 atoms, 1 face) to 3.6 min (at most 96 atoms, 10 faces) on 16 vCPUs (AMD EPYC), summing to 9.2 min.", "r²SCAN relaxation in a fixed cell, 3 runs (spin-polarised, cell with vacuum): from 4.5 min (32 atoms, 56 k-points, 8 steps) to 37 min (80 atoms, 28 k-points, 21 steps) on 16 vCPUs (Intel Xeon), summing to 46 min.", "r²SCAN single point, 6 runs (spin-polarised): from 34 s (16 atoms, 1,596 k-points) to 8.8 min (80 atoms, 60 k-points, cell with vacuum) on 16 vCPUs (Intel Xeon), summing to 19 min.", "Together these used 20 vCPU-hours.", "These runs were for 3 cuts of its faces together."]}}